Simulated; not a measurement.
{"material": "amorphous Ge₂₃Sb₂₂Sn₈Se₄₇", "family": "selector and phase-change alloys", "design": {"base": "Se", "second": "Sn", "second_percent": 8, "third": "Sb", "third_percent": 22, "fourth": "Ge", "fourth_percent": 23}, "nominal_atomic_percent": {"Ge": 23.0, "Sb": 22.0, "Se": 47.0, "Sn": 8.0}, "method": "One cell of this glass, which learned potentials quenched from the melt and DFT then relaxed. One cell's values scatter about the glass's. The melts were cooled under a load, which was chosen to bring six trial glasses near their measured densities. So fast a quench leaves more disorder than a real glass has, and the composition may really crystallise or unmix. VASP then calculated the cells in r²SCAN+rVV10 at one k-point, without spin. A cell counts as relaxed if no force is over 0.15 eV/Å. A learned potential proposes how the ions follow a strain or a field, and directions in which it slides are pinned. That can leave one cell's modulus a fifth too high. The moduli are Voigt's averages, an upper bound. Neighbours are counted within 0.4 Å of the sum of their covalent radii but not across four-membered rings, and their means are over the atoms. The mean bond length averages each kind of bond's median. The formation energy is from the elements' crystals and molecules, whose runs had their own cutoff and k-meshes, with no correction. The electrons' responses are plain r²SCAN's. The spectrum is of independent electrons on a finer mesh, with the empty bands raised by HSE06's shift. Tauc's line is fitted where α is 100,000 to 400,000 per cm. The index is at 1550 nm, from that spectrum alone. The index leaves out the defects' absorption, below the Tauc gap or under 0.25 eV in r²SCAN. A nearly gapless cell's index can be a fifth from the others'.", "check_against_measurements": {"summary": "Against measurements on chalcogenide films and glasses, this method's mean error, and its root-mean-square error in a change, were: density 3% low and 4% (32 cases, and 1 with no value); Young's modulus 14% low and 20% (32 cases); index 7% high and 11% (18 cases); dielectric constant κ 4% high and 24% (8 cases, and 2 with no value); Tauc gap 22% low and 29% (27 cases). Over amorphous materials of all sorts, they were 1% high and 2% for 50 bond lengths, and 1% high and 13% for 53 coordination numbers. Between like materials the Tauc gap did no better than predicting no change. There were too few cases to judge dielectric constant κ. No formation energy or thermal conductivity was compared.", "properties": {"density": {"bar": "met", "least_change_taken_as_resolved": "10%"}, "Young's modulus": {"bar": "missed, with an error in a change of 20%, against a bar of 13% and 44% for predicting no change", "least_change_taken_as_resolved": "22%"}, "refractive index": {"bar": "missed, with an error in a change of 11%, against a bar of 3.5% and 22% for predicting no change", "least_change_taken_as_resolved": "13%"}, "mean bond length": {"bar": "missed, with an error in a change of 2.7% among films, against a bar of 2% and 22% for predicting no change", "least_change_taken_as_resolved": "4%"}, "mean coordination number": {"bar": "missed, with an error in a change of 13% (15% among films), against a bar of 10% and 69% for predicting no change", "least_change_taken_as_resolved": "17%"}}, "failed": {"Tauc gap, between like materials": "an error in a change of 29%, against a bar of 9% and 24% for predicting no change"}}, "atoms_in_the_cell": {"Ge": 23, "Sb": 22, "Se": 47, "Sn": 8}, "density_g_per_cm3": 5.164, "youngs_modulus_gpa": 25.556, "mean_coordination": 2.82, "mean_bond_length_angstrom": 2.595, "formation_energy_ev_per_atom": -0.14, "bulk_modulus_gpa": 19.665, "shear_modulus_gpa": 9.957, "failures": [], "structure_from_the_learned_potential": {"cubic_cell_side_angstrom": 14.178, "positions_angstrom": {"Ge": [[10.626, 10.163, 1.828], [3.683, 4.001, 6.682], [8.522, 9.88, 3.377], [2.568, 9.9, 4.775], [3.503, 11.903, 12.569], [9.885, 7.157, 4.803], [7.07, 9.773, 10.018], [3.814, 7.544, 12.718], [9.574, 11.578, 12.854], [4.081, 0.964, 0.747], [5.531, 11.578, 5.229], [13.662, 1.474, 2.102], [3.013, 11.135, 10.185], [9.227, 3.512, 10.147], [13.589, 2.25, 12.695], [13.885, 4.556, 8.864], [13.845, 0.568, 5.539], [13.379, 12.053, 12.441], [5.42, 11.724, 7.793], [10.899, 8.378, 0.123], [4.247, 4.439, 0.525], [2.923, 2.859, 1.932], [6.533, 2.84, 2.53]], "Sb": [[11.105, 9.413, 5.606], [9.896, 2.22, 0.49], [11.746, 13.032, 7.83], [11.787, 2.226, 5.192], [1.891, 5.014, 4.947], [0.597, 11.225, 8.994], [8.882, 13.293, 4.523], [4.774, 3.732, 12.215], [8.548, 10.754, 5.899], [4.339, 6.376, 4.03], [9.582, 6.299, 1.107], [0.852, 4.034, 13.988], [10.986, 4.566, 13.407], [11.877, 8.173, 8.058], [1.453, 12.113, 1.702], [9.933, 5.111, 6.504], [6.92, 9.618, 14.159], [11.028, 1.7, 12.076], [9.507, 6.724, 8.852], [1.296, 6.989, 7.011], [7.649, 3.38, 6.229], [9.8, 0.776, 6.688]], "Se": [[7.856, 7.591, 3.624], [1.24, 0.987, 7.251], [7.5, 12.051, 8.979], [3.199, 4.366, 9.005], [3.723, 1.215, 12.56], [0.511, 9.137, 5.698], [12.809, 10.483, 2.727], [4.592, 1.824, 6.792], [13.393, 3.856, 1.814], [13.004, 6.139, 6.69], [13.319, 10.025, 10.825], [7.215, 11.835, 12.824], [1.147, 0.834, 3.677], [4.285, 8.492, 5.595], [3.94, 12.873, 1.521], [8.063, 1.43, 11.061], [3.751, 13.14, 8.929], [10.539, 12.871, 11.128], [10.439, 12.285, 0.736], [3.029, 12.107, 5.327], [11.622, 0.693, 2.931], [4.538, 2.761, 3.756], [9.956, 9.256, 12.259], [0.249, 0.458, 0.076], [0.662, 13.23, 10.708], [4.332, 9.752, 13.663], [3.187, 6.587, 0.624], [4.633, 9.661, 9.012], [1.357, 10.974, 13.47], [7.571, 8.243, 7.994], [2.337, 9.647, 2.413], [6.64, 10.822, 2.263], [6.517, 0.969, 1.019], [8.813, 5.189, 12.051], [12.562, 5.932, 10.512], [13.308, 8.3, 14.03], [6.942, 4.267, 9.028], [6.494, 4.885, 1.297], [5.674, 5.434, 6.13], [8.551, 3.036, 3.684], [12.051, 2.985, 8.244], [13.039, 12.481, 5.702], [5.804, 6.644, 11.882], [2.017, 7.648, 11.198], [6.417, 13.876, 5.05], [11.364, 6.408, 3.006], [0.71, 2.477, 10.718]], "Sn": [[0.032, 6.362, 12.432], [13.541, 0.938, 8.992], [5.699, 13.957, 10.938], [13.981, 8.085, 2.722], [5.032, 2.388, 9.326], [10.911, 10.641, 9.651], [7.474, 3.009, 13.198], [5.26, 6.521, 9.036]]}}, "structure_relaxed_by_dft": {"cubic_cell_side_angstrom": 14.256, "positions_angstrom": {"Ge": [[10.658, 10.113, 1.83], [3.575, 4.174, 6.595], [8.569, 9.875, 3.348], [2.392, 10.148, 4.962], [3.548, 11.907, 12.788], [9.896, 7.205, 4.961], [7.366, 9.857, 9.958], [3.784, 7.448, 12.775], [9.498, 11.387, 12.879], [4.267, 0.932, 0.743], [5.289, 11.739, 5.251], [13.787, 1.496, 2.15], [3.103, 11.201, 10.375], [10.116, 3.737, 10.335], [13.645, 2.364, 12.764], [13.834, 4.538, 8.988], [13.879, 0.54, 5.666], [13.529, 12.17, 12.543], [5.408, 11.711, 7.856], [10.93, 8.282, 0.178], [4.354, 4.392, 0.468], [3.167, 2.803, 2.034], [6.805, 2.956, 2.261]], "Sb": [[11.074, 9.481, 5.746], [9.968, 1.945, 0.118], [11.788, 13.094, 7.974], [11.812, 2.145, 5.135], [1.845, 5.246, 4.844], [0.642, 11.43, 9.166], [8.687, 13.506, 4.549], [4.87, 3.68, 12.191], [8.542, 10.881, 5.841], [4.263, 6.792, 4.156], [9.74, 6.194, 1.36], [0.946, 4.017, 14.082], [11.192, 4.49, 13.883], [11.791, 8.105, 8.211], [1.535, 12.274, 1.833], [9.969, 5.06, 6.519], [6.832, 9.446, 14.216], [11.23, 1.642, 11.783], [9.336, 6.601, 8.846], [1.284, 7.126, 6.996], [7.847, 3.217, 5.789], [9.641, 0.952, 6.663]], "Se": [[7.884, 7.603, 3.751], [1.089, 1.1, 7.436], [7.554, 12.174, 8.876], [3.071, 4.436, 8.944], [3.863, 1.156, 12.608], [0.326, 9.232, 5.761], [12.826, 10.565, 2.712], [4.302, 1.936, 6.685], [13.573, 3.916, 1.875], [13.054, 6.169, 6.788], [13.47, 10.107, 10.932], [7.114, 11.625, 12.823], [1.154, 0.955, 3.824], [4.036, 8.715, 5.921], [4.033, 12.932, 1.58], [8.393, 1.735, 10.596], [3.83, 13.222, 9.086], [10.371, 12.744, 11.183], [10.349, 12.19, 0.668], [2.814, 12.364, 5.553], [11.755, 0.615, 2.911], [4.962, 2.828, 3.689], [9.927, 9.069, 12.4], [0.316, 0.534, 0.116], [0.851, 13.366, 10.907], [4.23, 9.641, 13.804], [3.164, 6.479, 0.615], [4.774, 9.73, 9.325], [1.339, 11.057, 13.684], [7.537, 8.261, 7.901], [2.352, 9.82, 2.591], [6.612, 10.677, 2.224], [6.695, 0.975, 0.871], [9.137, 5.303, 12.346], [12.535, 5.966, 10.694], [13.367, 8.276, 14.159], [6.919, 4.358, 8.866], [6.608, 4.994, 1.04], [5.531, 5.602, 6.112], [8.906, 3.109, 3.315], [11.993, 2.936, 8.336], [13.189, 12.485, 5.893], [5.771, 6.59, 11.897], [1.93, 7.53, 11.31], [6.3, 13.987, 5.509], [11.531, 6.471, 3.249], [0.739, 2.617, 10.814]], "Sn": [[14.22, 6.308, 12.605], [13.508, 0.892, 9.265], [5.876, 0.009, 10.762], [13.991, 8.169, 2.803], [5.022, 2.545, 9.154], [11.092, 10.701, 9.632], [7.726, 3.064, 12.831], [5.228, 6.517, 8.898]]}}, "run_times": ["melt and quench on a learned NEP in LAMMPS, and an anneal on PET-MAD-S 1.6, 6 runs (100 atoms): 709 to 2,722 s each on 4 vCPUs (AMD EPYC, Intel Xeon).", "r²SCAN+rVV10 relaxation in VASP, 6 runs (100 atoms): 642 to 1,626 s each on 16 vCPUs (AMD EPYC, Intel Xeon).", "r²SCAN response to a field in VASP, 4 runs (100 atoms): 1,612 to 3,175 s each on 16 vCPUs (AMD EPYC, Intel Xeon).", "r²SCAN+rVV10 force constants in VASP, 3 runs (100 atoms): 409 to 612 s each on 16 vCPUs (AMD EPYC).", "r²SCAN+rVV10 elastic constants in VASP, 6 runs (100 atoms): 861 to 1,594 s each on 16 vCPUs (AMD EPYC, Intel Xeon).", "HSE06 levels in VASP, 4 runs (100 atoms): 160 to 326 s each on 16 vCPUs (AMD EPYC).", "r²SCAN optical spectrum in VASP, 4 runs (100 atoms): 430 to 587 s each on 16 vCPUs (AMD EPYC, Intel Xeon)."]}